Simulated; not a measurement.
{"formula": "V5Si3", "space_group": "I4/mcm", "property": "phonon-limited electrical resistivity", "method": {"name": "An attempt at harmonic phonons and their coupling to the electrons by linear response in r²SCAN, without spin–orbit coupling, and then at the Boltzmann equation, whose result our own script scales to the converged plasma energy", "program": "dft"}, "notes": ["The DFT code relaxed the crystal again in r²SCAN, where its volume is the same. Linear response gave its harmonic phonons and their coupling to the electrons, on a mesh that stands for a supercell 14 Å wide. The electrons' smearing of 0.4 eV, with which the phonons were calculated, can hide a weak charge-density wave. For the sums over the Fermi surface, the phonons and their coupling were interpolated onto a much denser mesh."], "caution": "Some of these results are doubtful; see the notes after them.", "structure": {"cell": {"a": 9.351, "c": 4.697}, "sites": [["V", "4b", 0, 0.5, 0.25], ["V", "16k", 0.0745, 0.2246, 0], ["Si", "4a", 0, 0, 0.25], ["Si", "8h", 0.1659, 0.6659, 0]], "relaxed_in": "r²SCAN", "starting_structure": "a measured one from the Crystallography Open Database"}, "values": {"resistivity_300K_microohm_cm": null}, "ground_state": {"method": "r²SCAN", "program": "dft", "energy_above_hull_meV_per_atom": 0, "magnetic_order": "none"}, "notes_on_the_results": {"notes": ["Those differ slightly, which adds to the error of any difference between the runs, and can by itself fail a check.", "No value is given. Its Fermi surface has features that are too fine for the mesh. There were 2 runs, in which the phonons' mesh, the k-points and the Fermi surface's mesh stood for supercells of the following widths. At 14, 28 and 85 Å, the Fermi surface wasn't well resolved, and λ was 0.30. At 14, 28 and 113 Å, the same happened. No larger mesh was tried, by our limits on a calculation's memory and time.", "The run's numbers follow all the same. They may be far off.", "By the Boltzmann equation, phonons give a perfect crystal 101 μΩ cm at 300 K, as the inverse of its mean conductivity. It is 110 in the plane of a and b, and 87.1 along c.", "Carriers, in r²SCAN: a plasma energy of 1.87 eV, 0.43 states per eV per atom at the Fermi level, and a root mean square speed of 0.20 × 10⁶ m/s. The plasma energy is a root mean square over directions. It is 1.74 in the plane of a and b, and 2.11 along c. The density of states is averaged over much less than 0.1 eV, and a mean over that range differs from it.", "Scattering: λ = 0.30, and λ_tr = 0.30 with each collision counted by how much it turns the current. Half of λ_tr comes from phonons under 25.8 meV. The lifetime, by Drude's formula, is 13.8 fs.", "In μΩ cm, the resistivity is 1207 λ_tr over the square of the plasma energy in eV, times 0.91 for how fully 300 K excites the phonons, and times 1.09 for the rest: the current favours the states that scatter least, and the bands change within kT of the Fermi level. With only the temperature and the phonons' excitation changed, as in Ziman's formula, it rises by 0.396% per K at 300 K, and falls to 9.78 μΩ cm at 77 K, where that formula errs high. Half of the resistivity at 77 K comes from phonons under 20.9 meV.", "The mean free path, weighted by the current, is 3.08 nm. A square wire 8 nm wide along c, the best of three directions at right angles, would have 113 μΩ cm, if its walls scatter every electron diffusely. Wires in other directions may differ: in our two tests on cubic metals, they gave up to 7% more in NiAl, and about twice as much in ReO₃.", "By Drude's formula, the resistivity is scaled from the plasma energy on the Fermi surface's mesh to the converged one. The mean free path isn't scaled, and its change with the mesh isn't given. With an eighth of the points on the mesh for the Fermi surface, the resistivity comes out within 1%, and the wire's differs by 1%. The density of states on the mesh for the Fermi surface is 12% below the converged one, so λ is probably about as much too low. The figure that is given for the states at the Fermi level is the converged one, and not the mesh's. These numbers are from the run at 14, 28 and 113 Å. The phonons were calculated directly at none of the wavevectors that would double the primitive cell, so an instability there could be missed."], "on_the_method": {"known_error": "In our tests it gave 0.35 to 1.6 times the measured resistivities of 37 compounds, and typically 0.85 times. Those runs had passed the checks that this one failed."}}, "run_times": {"this_property": ["r²SCAN single point (16 atoms, 45 k-points): 7 s on 4 vCPUs (AMD EPYC).", "r²SCAN single point (16 atoms, 648 k-points): 16 s on 16 vCPUs (AMD EPYC).", "r²SCAN relaxation (16 atoms, 180 k-points, 3 steps): 7 s on 16 vCPUs (AMD EPYC).", "r²SCAN DFPT electron–phonon coupling with its ground state, Boltzmann resistivity and Eliashberg equations (16 atoms, 6×6×6 k-mesh, 3×3×3 q-mesh, 18×18×18 fine k- and q-mesh): 15 h on 60 vCPUs (AMD EPYC).", "r²SCAN DFPT electron–phonon coupling with its ground state, Boltzmann resistivity and Eliashberg equations (16 atoms, 6×6×6 k-mesh, 3×3×3 q-mesh, 24×24×24 fine k- and q-mesh): 44 min on 60 vCPUs (Intel Xeon).", "Together these used 954 vCPU-hours."]}}